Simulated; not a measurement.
{"formula": "Rb2HfS4", "space_group": "Pbca", "property": "band gap", "method": {"name": "HSE06, without phonons or spin–orbit coupling, but for the values that name the coupling", "program": "dft", "known_error": "In our tests on 150 semiconductors to which it gave 1 to 4 eV, HSE06 missed the measured gap by 0.3 eV on average, and was up to about 1 eV too narrow in ionic ones."}, "notes": ["HSE06's band edges were sought on its k-mesh, at points where the ground state's bands lie at or near their edges, and where its own levels pointed to a narrower gap. So a place that symmetry doesn't fix is usually taken from those bands, and is only rough.", "The change that spin–orbit coupling makes to the gap is from HSE06 made self-consistent with it.", "Coordinates of k are in the reciprocal axes of the conventional cell."], "structure": {"cell": {"a": 6.682, "b": 23.463, "c": 9.757}, "sites": [["Rb", "8c", 0.0405, 0.1977, 0.069], ["Rb", "8c", 0.1915, 0.5346, 0.3556], ["Hf", "8c", 0.0333, 0.1317, 0.673], ["S", "8c", 0.0463, 0.1593, 0.4167], ["S", "8c", 0.1308, 0.587, 0.0394], ["S", "8c", 0.1512, 0.5688, 0.6674], ["S", "8c", 0.2323, 0.7033, 0.7708]], "relaxed_in": "r²SCAN+rVV10", "starting_structure": "a calculated one from the Materials Project"}, "values": {"band_gap_eV": 3.07, "gap_type": "indirect", "valence_top_at": "Γ", "conduction_bottom_at": "near k = (0.36, 0, 0.36)", "least_direct_gap_eV": 3.11, "least_direct_gap_at": "Γ", "band_gap_with_spin_orbit_eV": 3.05, "least_direct_gap_with_spin_orbit_eV": 3.11}, "ground_state": {"method": "r²SCAN+rVV10", "program": "dft", "energy_above_hull_meV_per_atom": 0, "band_gap_eV": 2.42, "band_gap_with_spin_orbit_eV": 2.4, "magnetic_order": "none"}, "run_times": {"this_property": ["HSE06 single point with band energies, 2 runs (56 atoms, 4 k-points): 69 s (bands at 2 k-points) and 2.0 min (bands at 7 k-points) on 32 vCPUs (AMD EPYC).", "HSE06+SOC single point with band energies (56 atoms, 4 k-points, bands at 2 k-points): 8.6 min on 32 vCPUs (AMD EPYC).", "Together these used 6.2 vCPU-hours."]}}